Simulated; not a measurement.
{"material": "amorphous Hf₀.₇Nb₀.₃O₁.₅₆N₀.₃₉ on GaN", "family": "amorphous insulators on GaN and silicon carbide", "design": {"channel": "GaN", "host": "Hf", "guest": "Nb", "share": 0.3, "nitrogen": 0.2}, "what": "one periodic stack of amorphous Hf₀.₇Nb₀.₃O₁.₅₆N₀.₃₉ and GaN(0001), with two interfaces", "formula": "Ga120Hf25Nb11H18N135O64", "method": "Quenched from the melt with the learned potential PET-MAD, and partly relaxed in r²SCAN with the channel's inner planes held. The barriers use this stack's line-up, HSE06 edges for the channel, and dielectric-dependent PBE0 edges for the vibrating glass. The channel is two mirrored halves, whose backs are capped with hydrogen and face each other across a gap.", "check_against_measurements": {"summary": "Barriers for holes were compared with 18 photoemission values from three groups, mostly of simple oxides on GaN. A change of insulator within one group's values was 0.63 eV off, against 1.03 eV for predicting no change, but among the metal oxides alone it was hardly better than predicting no change. Barriers for electrons failed the same check (1.6 eV off, no better than no change), and oxynitrides, the interface's own dipole and the other properties are unchecked.", "properties": {"barrier for holes": {"bar": "missed, with an error in a change of 0.63 eV, where 0.5 was allowed and predicting no change gives 1.03", "least_change_taken_as_resolved": "0.65 eV"}}, "failed": {"barrier for electrons": "an error in a change of 1.63 eV, against a bar of 0.50 and 1.60 for predicting no change"}}, "known_limit": "Against 12 measured cases on GaN and SiC, ten of this method's conduction edges were within about 0.8 eV, as often high as low. MgO's was about 3 eV too low, and that of an oxide of Al and Ti 1.5 eV too high. So a change in the barrier for electrons between insulators was no better than predicting none.", "caveats": ["By our own rule, a cell is partly crystallised if its cations' strongest Bragg peak is over half a perfect crystal's. Glassy ones have 0.15 to 0.4 of it, and some lie between.", "The hybrid's gaps of these glasses can miss those of real films by about 2 eV either way. Silica's is 9.9 eV against a measured 8.9 (Afanas'ev and Stesmans, 2000), and MgO's barriers on GaN are 2.3 eV for holes and 0.1 for electrons, against a measured 1.2 and 2.8 (Supardan and colleagues, 2019)."], "against_photoemission": "This very pair wasn't compared. In the check's HfO₂ on GaN, the barrier for holes is 0.31 eV above the median of 2 series of measurements (whose values span 1.3 eV). Nitrogen moves the valence edge, and this design may miss by another amount.", "quench_ps": 13.8, "partly_crystallised": false, "strongest_bragg_peak_of_the_cations": 0.311, "barriers_ev": {"electrons": 0.865, "holes": 0.089}, "r2scan_gap_at_one_k_point_ev": 2.187, "largest_force_left_ev_angstrom": 0.053, "structure_from_learned_potential": {"lattice_angstrom": [[9.567, 5.524, 0.0], [-9.567, 5.524, 0.0], [0.0, 0.0, 44.944]], "sites_fractional": [["Ga", 0.0024, 0.5089, 0.6235], ["Ga", 0.1647, 0.8425, 0.6251], ["Ga", 0.0012, 0.0067, 0.6218], ["Ga", 0.1669, 0.3414, 0.6239], ["Ga", 0.3362, 0.6757, 0.6249], ["Ga", 0.3312, 0.1724, 0.6264], ["Ga", 0.5005, 0.5101, 0.6253], ["Ga", 0.6653, 0.8384, 0.6221], ["Ga", 0.5011, 0.0095, 0.6258], ["Ga", 0.6639, 0.3406, 0.6257], ["Ga", 0.8344, 0.6747, 0.6233], ["Ga", 0.834, 0.1762, 0.6226], ["N", 0.1697, 0.677, 0.6106], ["N", 0.3324, 0.0064, 0.611], ["N", 0.169, 0.1759, 0.6101], ["N", 0.3346, 0.5081, 0.6102], ["N", 0.4999, 0.8423, 0.6104], ["N", 0.4969, 0.3396, 0.6112], ["N", 0.6679, 0.6732, 0.6094], ["N", 0.8323, 0.007, 0.6091], ["N", 0.6671, 0.1761, 0.6104], ["N", 0.8325, 0.5041, 0.6106], ["N", 0.9994, 0.8386, 0.6089], ["N", 0.0006, 0.3417, 0.6097], ["Ga", 0.1676, 0.6686, 0.5668], ["Ga", 0.3331, 0.0008, 0.5672], ["Ga", 0.1681, 0.1684, 0.5665], ["Ga", 0.3341, 0.5013, 0.5668], ["Ga", 0.4994, 0.8346, 0.5666], ["Ga", 0.4992, 0.3339, 0.5673], ["Ga", 0.6667, 0.667, 0.5662], ["Ga", 0.8332, 0.0007, 0.5659], ["Ga", 0.6662, 0.1678, 0.5668], ["Ga", 0.8328, 0.4997, 0.5668], ["Ga", 0.0002, 0.8334, 0.566], ["Ga", 0.0003, 0.3344, 0.5662], ["N", 0.0, 0.5, 0.5523], ["N", 0.1667, 0.8333, 0.5523], ["N", 0.0, 0.0, 0.5523], ["N", 0.1667, 0.3333, 0.5523], ["N", 0.3333, 0.6667, 0.5523], ["N", 0.3333, 0.1667, 0.5523], ["N", 0.5, 0.5, 0.5523], ["N", 0.6667, 0.8333, 0.5523], ["N", 0.5, 0.0, 0.5523], ["N", 0.6667, 0.3333, 0.5523], ["N", 0.8333, 0.6667, 0.5523], ["N", 0.8333, 0.1667, 0.5523], ["Ga", 0.0, 0.5, 0.5087], ["Ga", 0.1667, 0.8333, 0.5087], ["Ga", 0.0, 0.0, 0.5087], ["Ga", 0.1667, 0.3333, 0.5087], ["Ga", 0.3333, 0.6667, 0.5087], ["Ga", 0.3333, 0.1667, 0.5087], ["Ga", 0.5, 0.5, 0.5087], ["Ga", 0.6667, 0.8333, 0.5087], ["Ga", 0.5, 0.0, 0.5087], ["Ga", 0.6667, 0.3333, 0.5087], ["Ga", 0.8333, 0.6667, 0.5087], ["Ga", 0.8333, 0.1667, 0.5087], ["N", 0.1667, 0.6667, 0.4945], ["N", 0.3333, 1.0, 0.4945], ["N", 0.1667, 0.1667, 0.4945], ["N", 0.3333, 0.5, 0.4945], ["N", 0.5, 0.8333, 0.4945], ["N", 0.5, 0.3333, 0.4945], ["N", 0.6667, 0.6667, 0.4945], ["N", 0.8333, 1.0, 0.4945], ["N", 0.6667, 0.1667, 0.4945], ["N", 0.8333, 0.5, 0.4945], ["N", 0.0, 0.8333, 0.4945], ["N", 1.0, 0.3333, 0.4945], ["Ga", 0.1667, 0.6667, 0.4509], ["Ga", 0.3333, 1.0, 0.4509], ["Ga", 0.1667, 0.1667, 0.4509], ["Ga", 0.3333, 0.5, 0.4509], ["Ga", 0.5, 0.8333, 0.4509], ["Ga", 0.5, 0.3333, 0.4509], ["Ga", 0.6667, 0.6667, 0.4509], ["Ga", 0.8333, 1.0, 0.4509], ["Ga", 0.6667, 0.1667, 0.4509], ["Ga", 0.8333, 0.5, 0.4509], ["Ga", 0.0, 0.8333, 0.4509], ["Ga", 1.0, 0.3333, 0.4509], ["N", 0.0, 0.5, 0.4367], ["N", 0.1667, 0.8333, 0.4367], ["N", 0.0, 0.0, 0.4367], ["N", 0.1667, 0.3333, 0.4367], ["N", 0.3333, 0.6667, 0.4367], ["N", 0.3333, 0.1667, 0.4367], ["N", 0.5, 0.5, 0.4367], ["N", 0.6667, 0.8333, 0.4367], ["N", 0.5, 0.0, 0.4367], ["N", 0.6667, 0.3333, 0.4367], ["N", 0.8333, 0.6667, 0.4367], ["N", 0.8333, 0.1667, 0.4367], ["Ga", 0.0, 0.5, 0.3931], ["Ga", 0.1667, 0.8333, 0.3931], ["Ga", 0.0, 0.0, 0.3931], ["Ga", 0.1667, 0.3333, 0.3931], ["Ga", 0.3333, 0.6667, 0.3931], ["Ga", 0.3333, 0.1667, 0.3931], ["Ga", 0.5, 0.5, 0.3931], ["Ga", 0.6667, 0.8333, 0.3931], ["Ga", 0.5, 0.0, 0.3931], ["Ga", 0.6667, 0.3333, 0.3931], ["Ga", 0.8333, 0.6667, 0.3931], ["Ga", 0.8333, 0.1667, 0.3931], ["N", 0.1667, 0.6667, 0.3789], ["N", 0.3333, 1.0, 0.3789], ["N", 0.1667, 0.1667, 0.3789], ["N", 0.3333, 0.5, 0.3789], ["N", 0.5, 0.8333, 0.3789], ["N", 0.5, 0.3333, 0.3789], ["N", 0.6667, 0.6667, 0.3789], ["N", 0.8333, 1.0, 0.3789], ["N", 0.6667, 0.1667, 0.3789], ["N", 0.8333, 0.5, 0.3789], ["N", 0.0, 0.8333, 0.3789], ["N", 1.0, 0.3333, 0.3789], ["H", 0.3333, 1.0, 0.3562], ["H", 0.1667, 0.1667, 0.3562], ["H", 0.3333, 0.5, 0.3562], ["H", 0.5, 0.8333, 0.3562], ["H", 0.6667, 0.6667, 0.3562], ["H", 0.6667, 0.1667, 0.3562], ["H", 0.8333, 0.5, 0.3562], ["H", 0.0, 0.8333, 0.3562], ["H", 1.0, 0.3333, 0.3562], ["Ga", 0.0, 0.502, 0.0029], ["Ga", 0.1662, 0.8337, 0.9988], ["Ga", 0.9951, 0.9977, 0.9997], ["Ga", 0.1604, 0.3308, 0.0005], ["Ga", 0.3326, 0.6636, 0.0015], ["Ga", 0.329, 0.166, 0.9988], ["Ga", 0.4962, 0.4934, 0.0], ["Ga", 0.6629, 0.8278, 0.9991], ["Ga", 0.4926, 0.9938, 0.0009], ["Ga", 0.6657, 0.3295, 0.0035], ["Ga", 0.8288, 0.6655, 0.001], ["Ga", 0.8264, 0.1603, 0.0018], ["N", 0.1681, 0.6695, 0.0146], ["N", 0.3293, 0.0008, 0.014], ["N", 0.1622, 0.1646, 0.0138], ["N", 0.3289, 0.494, 0.0142], ["N", 0.4988, 0.8299, 0.0149], ["N", 0.4964, 0.3283, 0.0142], ["N", 0.6611, 0.6614, 0.0144], ["N", 0.8292, 0.9944, 0.0146], ["N", 0.661, 0.1601, 0.0151], ["N", 0.8315, 0.501, 0.0158], ["N", 0.9983, 0.8322, 0.0132], ["N", 0.9936, 0.3306, 0.0146], ["Ga", 0.1676, 0.6681, 0.0581], ["Ga", 0.3328, 0.0004, 0.0575], ["Ga", 0.1663, 0.1662, 0.0575], ["Ga", 0.3329, 0.4992, 0.0579], ["Ga", 0.5006, 0.8331, 0.058], ["Ga", 0.4988, 0.3325, 0.0579], ["Ga", 0.6659, 0.6662, 0.0578], ["Ga", 0.8328, 0.9986, 0.0579], ["Ga", 0.6659, 0.1652, 0.0585], ["Ga", 0.8333, 0.5008, 0.0587], ["Ga", 0.0003, 0.8334, 0.0574], ["Ga", 0.9994, 0.3328, 0.0582], ["N", 0.0, 0.5, 0.072], ["N", 0.1667, 0.8333, 0.072], ["N", 0.0, 0.0, 0.072], ["N", 0.1667, 0.3333, 0.072], ["N", 0.3333, 0.6667, 0.072], ["N", 0.3333, 0.1667, 0.072], ["N", 0.5, 0.5, 0.072], ["N", 0.6667, 0.8333, 0.072], ["N", 0.5, 0.0, 0.072], ["N", 0.6667, 0.3333, 0.072], ["N", 0.8333, 0.6667, 0.072], ["N", 0.8333, 0.1667, 0.072], ["Ga", 0.0, 0.5, 0.1156], ["Ga", 0.1667, 0.8333, 0.1156], ["Ga", 0.0, 0.0, 0.1156], ["Ga", 0.1667, 0.3333, 0.1156], ["Ga", 0.3333, 0.6667, 0.1156], ["Ga", 0.3333, 0.1667, 0.1156], ["Ga", 0.5, 0.5, 0.1156], ["Ga", 0.6667, 0.8333, 0.1156], ["Ga", 0.5, 0.0, 0.1156], ["Ga", 0.6667, 0.3333, 0.1156], ["Ga", 0.8333, 0.6667, 0.1156], ["Ga", 0.8333, 0.1667, 0.1156], ["N", 0.1667, 0.6667, 0.1298], ["N", 0.3333, 1.0, 0.1298], ["N", 0.1667, 0.1667, 0.1298], ["N", 0.3333, 0.5, 0.1298], ["N", 0.5, 0.8333, 0.1298], ["N", 0.5, 0.3333, 0.1298], ["N", 0.6667, 0.6667, 0.1298], ["N", 0.8333, 1.0, 0.1298], ["N", 0.6667, 0.1667, 0.1298], ["N", 0.8333, 0.5, 0.1298], ["N", 0.0, 0.8333, 0.1298], ["N", 1.0, 0.3333, 0.1298], ["Ga", 0.1667, 0.6667, 0.1734], ["Ga", 0.3333, 1.0, 0.1734], ["Ga", 0.1667, 0.1667, 0.1734], ["Ga", 0.3333, 0.5, 0.1734], ["Ga", 0.5, 0.8333, 0.1734], ["Ga", 0.5, 0.3333, 0.1734], ["Ga", 0.6667, 0.6667, 0.1734], ["Ga", 0.8333, 1.0, 0.1734], ["Ga", 0.6667, 0.1667, 0.1734], ["Ga", 0.8333, 0.5, 0.1734], ["Ga", 0.0, 0.8333, 0.1734], ["Ga", 1.0, 0.3333, 0.1734], ["N", 0.0, 0.5, 0.1876], ["N", 0.1667, 0.8333, 0.1876], ["N", 0.0, 0.0, 0.1876], ["N", 0.1667, 0.3333, 0.1876], ["N", 0.3333, 0.6667, 0.1876], ["N", 0.3333, 0.1667, 0.1876], ["N", 0.5, 0.5, 0.1876], ["N", 0.6667, 0.8333, 0.1876], ["N", 0.5, 0.0, 0.1876], ["N", 0.6667, 0.3333, 0.1876], ["N", 0.8333, 0.6667, 0.1876], ["N", 0.8333, 0.1667, 0.1876], ["Ga", 0.0, 0.5, 0.2311], ["Ga", 0.1667, 0.8333, 0.2311], ["Ga", 0.0, 0.0, 0.2311], ["Ga", 0.1667, 0.3333, 0.2311], ["Ga", 0.3333, 0.6667, 0.2311], ["Ga", 0.3333, 0.1667, 0.2311], ["Ga", 0.5, 0.5, 0.2311], ["Ga", 0.6667, 0.8333, 0.2311], ["Ga", 0.5, 0.0, 0.2311], ["Ga", 0.6667, 0.3333, 0.2311], ["Ga", 0.8333, 0.6667, 0.2311], ["Ga", 0.8333, 0.1667, 0.2311], ["N", 0.1667, 0.6667, 0.2454], ["N", 0.3333, 1.0, 0.2454], ["N", 0.1667, 0.1667, 0.2454], ["N", 0.3333, 0.5, 0.2454], ["N", 0.5, 0.8333, 0.2454], ["N", 0.5, 0.3333, 0.2454], ["N", 0.6667, 0.6667, 0.2454], ["N", 0.8333, 1.0, 0.2454], ["N", 0.6667, 0.1667, 0.2454], ["N", 0.8333, 0.5, 0.2454], ["N", 0.0, 0.8333, 0.2454], ["N", 1.0, 0.3333, 0.2454], ["H", 0.3333, 1.0, 0.2681], ["H", 0.1667, 0.1667, 0.2681], ["H", 0.3333, 0.5, 0.2681], ["H", 0.5, 0.8333, 0.2681], ["H", 0.6667, 0.6667, 0.2681], ["H", 0.6667, 0.1667, 0.2681], ["H", 0.8333, 0.5, 0.2681], ["H", 0.0, 0.8333, 0.2681], ["H", 1.0, 0.3333, 0.2681], ["N", 0.2274, 0.9581, 0.8424], ["O", 0.195, 0.5921, 0.9036], ["Hf", 0.8028, 0.8387, 0.7439], ["O", 0.7015, 0.3378, 0.963], ["O", 0.0302, 0.5585, 0.7726], ["Hf", 0.1621, 0.9948, 0.9303], ["O", 0.1157, 0.3107, 0.9596], ["Hf", 0.4983, 0.6506, 0.814], ["O", 0.4379, 0.909, 0.8494], ["N", 0.6464, 0.6854, 0.716], ["O", 0.041, 0.3995, 0.7196], ["O", 0.5132, 0.2842, 0.7978], ["O", 0.5131, 0.0456, 0.6656], ["O", 0.6377, 0.3501, 0.6673], ["Hf", 0.501, 0.1755, 0.692], ["O", 0.5951, 0.0726, 0.8986], ["O", 0.8449, 0.169, 0.6645], ["O", 0.5178, 0.3761, 0.7201], ["N", 0.8839, 0.1632, 0.7633], ["O", 0.0372, 0.8259, 0.7208], ["Hf", 0.7758, 0.023, 0.8072], ["O", 0.1842, 0.8527, 0.9573], ["Nb", 0.0493, 0.811, 0.8712], ["O", 0.4587, 0.6754, 0.8596], ["N", 0.783, 0.9512, 0.9028], ["O", 0.2236, 0.1937, 0.7262], ["Hf", 0.2815, 0.7557, 0.9291], ["N", 0.3482, 0.5484, 0.7136], ["Hf", 0.2623, 0.5196, 0.8707], ["Hf", 0.3622, 0.4031, 0.7378], ["N", 0.6603, 0.8115, 0.9569], ["Nb", 0.8017, 0.8131, 0.9255], ["O", 0.1756, 0.6201, 0.8404], ["O", 0.7995, 0.6617, 0.7614], ["O", 0.6714, 0.8553, 0.6642], ["Hf", 0.6569, 0.0392, 0.7465], ["O", 0.2424, 0.8502, 0.7704], ["Nb", 0.0004, 0.672, 0.6906], ["O", 0.3984, 0.7458, 0.7985], ["O", 0.318, 0.1373, 0.9013], ["O", 0.9916, 0.001, 0.9574], ["Hf", 0.482, 0.634, 0.9328], ["Hf", 0.9445, 0.1077, 0.8702], ["O", 0.8695, 0.4547, 0.9071], ["O", 0.8114, 0.3573, 0.8472], ["O", 0.9071, 0.2321, 0.904], ["Nb", 0.1829, 0.5145, 0.6903], ["O", 0.0331, 0.5433, 0.6649], ["Hf", 0.6292, 0.9752, 0.9351], ["Hf", 0.6638, 0.5267, 0.6916], ["O", 0.4712, 0.5151, 0.7729], ["N", 0.4736, 0.8019, 0.9118], ["Hf", 0.1542, 0.3107, 0.8142], ["Nb", 0.8351, 0.4964, 0.9438], ["Hf", 0.9641, 0.5292, 0.8229], ["Nb", 0.5148, 0.7251, 0.6986], ["O", 0.3336, 0.6509, 0.9604], ["Nb", 0.3038, 0.8436, 0.7303], ["O", 0.8215, 0.6545, 0.9587], ["Hf", 0.1453, 0.0172, 0.6936], ["Hf", 0.0103, 0.7309, 0.766], ["Hf", 0.6429, 0.4949, 0.7831], ["O", 0.6, 0.3451, 0.9091], ["Nb", 0.981, 0.1764, 0.9357], ["N", 0.474, 0.8435, 0.7282], ["O", 0.1949, 0.1619, 0.7959], ["O", 0.1308, 0.8499, 0.6662], ["O", 0.964, 0.013, 0.7179], ["O", 0.3652, 0.4566, 0.905], ["O", 0.5301, 0.5516, 0.6654], ["N", 0.1654, 0.6793, 0.7129], ["O", 0.5537, 0.2122, 0.8544], ["O", 0.1124, 0.3092, 0.861], ["Hf", 0.2716, 0.8005, 0.8167], ["N", 0.9789, 0.9259, 0.7736], ["O", 0.1648, 0.377, 0.6643], ["O", 0.35, 0.6801, 0.6666], ["O", 0.614, 0.1662, 0.7267], ["O", 0.3202, 0.158, 0.6684], ["O", 0.974, 0.1016, 0.8232], ["O", 0.9447, 0.6288, 0.8631], ["O", 0.3285, 0.4681, 0.8287], ["O", 0.6644, 0.8453, 0.8303], ["O", 0.7299, 0.9602, 0.7163], ["O", 0.7613, 0.0845, 0.8518], ["O", 0.8114, 0.1245, 0.9602], ["O", 0.6424, 0.0939, 0.7934], ["Hf", 0.4251, 0.3233, 0.9237], ["Hf", 0.0732, 0.9674, 0.8148], ["N", 0.038, 0.7504, 0.8112], ["O", 0.2326, 0.8761, 0.8996], ["O", 0.8482, 0.5505, 0.7132], ["O", 0.6906, 0.8802, 0.7728], ["O", 0.4807, 0.9679, 0.9604], ["Hf", 0.0677, 0.1286, 0.756], ["Hf", 0.3867, 0.0405, 0.8711], ["Hf", 0.5887, 0.8852, 0.8692], ["O", 0.6461, 0.5913, 0.8178], ["O", 0.3112, 0.1698, 0.9572], ["O", 0.6545, 0.6547, 0.9101], ["O", 0.9735, 0.9269, 0.8559], ["N", 0.1702, 0.3549, 0.7664], ["N", 0.9992, 0.0121, 0.6634], ["Hf", 0.7214, 0.2799, 0.886], ["O", 0.9986, 0.5292, 0.9621], ["N", 0.781, 0.4233, 0.7955], ["O", 0.0764, 0.1245, 0.9079], ["O", 0.0127, 0.3739, 0.8087], ["Nb", 0.8439, 0.0155, 0.6799], ["Nb", 0.6498, 0.2576, 0.8136], ["Nb", 0.0076, 0.3706, 0.7616], ["O", 0.8409, 0.6608, 0.6646], ["N", 0.9806, 0.8314, 0.9099], ["O", 0.3221, 0.0105, 0.7137], ["O", 0.4806, 0.4726, 0.9587]]}, "structure_after_r2scan": {"lattice_angstrom": [[9.567, 5.524, 0.0], [-9.567, 5.524, 0.0], [0.0, 0.0, 44.944]], "sites_fractional": [["Ga", 0.0041, 0.5051, 0.6234], ["Ga", 0.1666, 0.8389, 0.6247], ["Ga", 0.0029, 0.0037, 0.6223], ["Ga", 0.1688, 0.3381, 0.6231], ["Ga", 0.3378, 0.6715, 0.6249], ["Ga", 0.3332, 0.1692, 0.6264], ["Ga", 0.5026, 0.5068, 0.6251], ["Ga", 0.6674, 0.8361, 0.6224], ["Ga", 0.503, 0.0065, 0.6253], ["Ga", 0.6661, 0.3373, 0.6254], ["Ga", 0.8368, 0.6715, 0.6231], ["Ga", 0.8359, 0.1723, 0.6227], ["N", 0.1715, 0.6737, 0.6104], ["N", 0.3342, 0.0037, 0.6107], ["N", 0.1708, 0.1725, 0.6099], ["N", 0.3368, 0.5051, 0.6098], ["N", 0.5016, 0.8392, 0.6103], ["N", 0.4988, 0.3366, 0.6111], ["N", 0.6701, 0.671, 0.6094], ["N", 0.8342, 0.004, 0.6089], ["N", 0.6696, 0.1735, 0.6102], ["N", 0.8346, 0.5013, 0.6103], ["N", 0.0014, 0.8362, 0.6087], ["N", 0.0019, 0.3383, 0.6094], ["Ga", 0.1679, 0.6683, 0.5669], ["Ga", 0.3333, 0.0006, 0.5672], ["Ga", 0.1682, 0.1678, 0.5666], ["Ga", 0.3344, 0.501, 0.5667], ["Ga", 0.4997, 0.8343, 0.5668], ["Ga", 0.4993, 0.3335, 0.5674], ["Ga", 0.667, 0.6669, 0.5663], ["Ga", 0.8334, 0.0003, 0.566], ["Ga", 0.6668, 0.1677, 0.5668], ["Ga", 0.833, 0.4994, 0.5668], ["Ga", 0.0003, 0.8333, 0.566], ["Ga", 0.0003, 0.334, 0.5662], ["N", 0.0, 0.5, 0.5523], ["N", 0.1667, 0.8333, 0.5523], ["N", 0.0, 0.0, 0.5523], ["N", 0.1667, 0.3333, 0.5523], ["N", 0.3333, 0.6667, 0.5523], ["N", 0.3333, 0.1667, 0.5523], ["N", 0.5, 0.5, 0.5523], ["N", 0.6667, 0.8333, 0.5523], ["N", 0.5, 0.0, 0.5523], ["N", 0.6667, 0.3333, 0.5523], ["N", 0.8333, 0.6667, 0.5523], ["N", 0.8333, 0.1667, 0.5523], ["Ga", 0.0, 0.5, 0.5087], ["Ga", 0.1667, 0.8333, 0.5087], ["Ga", 0.0, 0.0, 0.5087], ["Ga", 0.1667, 0.3333, 0.5087], ["Ga", 0.3333, 0.6667, 0.5087], ["Ga", 0.3333, 0.1667, 0.5087], ["Ga", 0.5, 0.5, 0.5087], ["Ga", 0.6667, 0.8333, 0.5087], ["Ga", 0.5, 0.0, 0.5087], ["Ga", 0.6667, 0.3333, 0.5087], ["Ga", 0.8333, 0.6667, 0.5087], ["Ga", 0.8333, 0.1667, 0.5087], ["N", 0.1667, 0.6667, 0.4945], ["N", 0.3333, 1.0, 0.4945], ["N", 0.1667, 0.1667, 0.4945], ["N", 0.3333, 0.5, 0.4945], ["N", 0.5, 0.8333, 0.4945], ["N", 0.5, 0.3333, 0.4945], ["N", 0.6667, 0.6667, 0.4945], ["N", 0.8333, 1.0, 0.4945], ["N", 0.6667, 0.1667, 0.4945], ["N", 0.8333, 0.5, 0.4945], ["N", 0.0, 0.8333, 0.4945], ["N", 1.0, 0.3333, 0.4945], ["Ga", 0.1667, 0.6667, 0.4509], ["Ga", 0.3333, 1.0, 0.4509], ["Ga", 0.1667, 0.1667, 0.4509], ["Ga", 0.3333, 0.5, 0.4509], ["Ga", 0.5, 0.8333, 0.4509], ["Ga", 0.5, 0.3333, 0.4509], ["Ga", 0.6667, 0.6667, 0.4509], ["Ga", 0.8333, 1.0, 0.4509], ["Ga", 0.6667, 0.1667, 0.4509], ["Ga", 0.8333, 0.5, 0.4509], ["Ga", 0.0, 0.8333, 0.4509], ["Ga", 1.0, 0.3333, 0.4509], ["N", 0.0, 0.5, 0.4367], ["N", 0.1667, 0.8333, 0.4367], ["N", 0.0, 0.0, 0.4367], ["N", 0.1667, 0.3333, 0.4367], ["N", 0.3333, 0.6667, 0.4367], ["N", 0.3333, 0.1667, 0.4367], ["N", 0.5, 0.5, 0.4367], ["N", 0.6667, 0.8333, 0.4367], ["N", 0.5, 0.0, 0.4367], ["N", 0.6667, 0.3333, 0.4367], ["N", 0.8333, 0.6667, 0.4367], ["N", 0.8333, 0.1667, 0.4367], ["Ga", 0.0, 0.5, 0.3931], ["Ga", 0.1667, 0.8333, 0.3931], ["Ga", 0.0, 0.0, 0.3931], ["Ga", 0.1667, 0.3333, 0.3931], ["Ga", 0.3333, 0.6667, 0.3931], ["Ga", 0.3333, 0.1667, 0.3931], ["Ga", 0.5, 0.5, 0.3931], ["Ga", 0.6667, 0.8333, 0.3931], ["Ga", 0.5, 0.0, 0.3931], ["Ga", 0.6667, 0.3333, 0.3931], ["Ga", 0.8333, 0.6667, 0.3931], ["Ga", 0.8333, 0.1667, 0.3931], ["N", 0.1667, 0.6667, 0.3789], ["N", 0.3333, 1.0, 0.3789], ["N", 0.1667, 0.1667, 0.3789], ["N", 0.3333, 0.5, 0.3789], ["N", 0.5, 0.8333, 0.3789], ["N", 0.5, 0.3333, 0.3789], ["N", 0.6667, 0.6667, 0.3789], ["N", 0.8333, 1.0, 0.3789], ["N", 0.6667, 0.1667, 0.3789], ["N", 0.8333, 0.5, 0.3789], ["N", 0.0, 0.8333, 0.3789], ["N", 1.0, 0.3333, 0.3789], ["H", 0.3333, 1.0, 0.3562], ["H", 0.1667, 0.1667, 0.3562], ["H", 0.3333, 0.5, 0.3562], ["H", 0.5, 0.8333, 0.3562], ["H", 0.6667, 0.6667, 0.3562], ["H", 0.6667, 0.1667, 0.3562], ["H", 0.8333, 0.5, 0.3562], ["H", 0.0, 0.8333, 0.3562], ["H", 1.0, 0.3333, 0.3562], ["Ga", 0.0008, 0.5003, 0.0023], ["Ga", 0.1683, 0.8316, 0.9985], ["Ga", 0.997, 0.9955, 0.9994], ["Ga", 0.1623, 0.3291, 1.0], ["Ga", 0.3346, 0.6619, 0.001], ["Ga", 0.3303, 0.1639, 0.9987], ["Ga", 0.498, 0.4919, 0.9999], ["Ga", 0.6648, 0.8266, 0.9988], ["Ga", 0.495, 0.9931, 0.0007], ["Ga", 0.667, 0.3275, 0.0031], ["Ga", 0.8301, 0.6638, 0.0006], ["Ga", 0.8291, 0.1593, 0.0014], ["N", 0.1695, 0.6671, 0.0143], ["N", 0.331, 0.999, 0.014], ["N", 0.1636, 0.163, 0.0138], ["N", 0.3307, 0.4925, 0.0141], ["N", 0.5, 0.8285, 0.0149], ["N", 0.4979, 0.3267, 0.0142], ["N", 0.6628, 0.66, 0.0144], ["N", 0.8317, 0.9936, 0.0146], ["N", 0.6637, 0.159, 0.0151], ["N", 0.8326, 0.4993, 0.0156], ["N", 0.0001, 0.8301, 0.0132], ["N", 0.9959, 0.3298, 0.0143], ["Ga", 0.1678, 0.6679, 0.0578], ["Ga", 0.333, 0.0002, 0.0574], ["Ga", 0.1663, 0.166, 0.0573], ["Ga", 0.333, 0.499, 0.0576], ["Ga", 0.5006, 0.8329, 0.0577], ["Ga", 0.499, 0.3323, 0.0577], ["Ga", 0.666, 0.6661, 0.0576], ["Ga", 0.833, 0.9985, 0.0577], ["Ga", 0.6662, 0.1651, 0.0583], ["Ga", 0.8334, 0.5007, 0.0585], ["Ga", 0.0004, 0.8332, 0.0572], ["Ga", 0.9996, 0.3327, 0.0579], ["N", 0.0, 0.5, 0.072], ["N", 0.1667, 0.8333, 0.072], ["N", 0.0, 0.0, 0.072], ["N", 0.1667, 0.3333, 0.072], ["N", 0.3333, 0.6667, 0.072], ["N", 0.3333, 0.1667, 0.072], ["N", 0.5, 0.5, 0.072], ["N", 0.6667, 0.8333, 0.072], ["N", 0.5, 0.0, 0.072], ["N", 0.6667, 0.3333, 0.072], ["N", 0.8333, 0.6667, 0.072], ["N", 0.8333, 0.1667, 0.072], ["Ga", 0.0, 0.5, 0.1156], ["Ga", 0.1667, 0.8333, 0.1156], ["Ga", 0.0, 0.0, 0.1156], ["Ga", 0.1667, 0.3333, 0.1156], ["Ga", 0.3333, 0.6667, 0.1156], ["Ga", 0.3333, 0.1667, 0.1156], ["Ga", 0.5, 0.5, 0.1156], ["Ga", 0.6667, 0.8333, 0.1156], ["Ga", 0.5, 0.0, 0.1156], ["Ga", 0.6667, 0.3333, 0.1156], ["Ga", 0.8333, 0.6667, 0.1156], ["Ga", 0.8333, 0.1667, 0.1156], ["N", 0.1667, 0.6667, 0.1298], ["N", 0.3333, 1.0, 0.1298], ["N", 0.1667, 0.1667, 0.1298], ["N", 0.3333, 0.5, 0.1298], ["N", 0.5, 0.8333, 0.1298], ["N", 0.5, 0.3333, 0.1298], ["N", 0.6667, 0.6667, 0.1298], ["N", 0.8333, 1.0, 0.1298], ["N", 0.6667, 0.1667, 0.1298], ["N", 0.8333, 0.5, 0.1298], ["N", 0.0, 0.8333, 0.1298], ["N", 1.0, 0.3333, 0.1298], ["Ga", 0.1667, 0.6667, 0.1734], ["Ga", 0.3333, 1.0, 0.1734], ["Ga", 0.1667, 0.1667, 0.1734], ["Ga", 0.3333, 0.5, 0.1734], ["Ga", 0.5, 0.8333, 0.1734], ["Ga", 0.5, 0.3333, 0.1734], ["Ga", 0.6667, 0.6667, 0.1734], ["Ga", 0.8333, 1.0, 0.1734], ["Ga", 0.6667, 0.1667, 0.1734], ["Ga", 0.8333, 0.5, 0.1734], ["Ga", 0.0, 0.8333, 0.1734], ["Ga", 1.0, 0.3333, 0.1734], ["N", 0.0, 0.5, 0.1876], ["N", 0.1667, 0.8333, 0.1876], ["N", 0.0, 0.0, 0.1876], ["N", 0.1667, 0.3333, 0.1876], ["N", 0.3333, 0.6667, 0.1876], ["N", 0.3333, 0.1667, 0.1876], ["N", 0.5, 0.5, 0.1876], ["N", 0.6667, 0.8333, 0.1876], ["N", 0.5, 0.0, 0.1876], ["N", 0.6667, 0.3333, 0.1876], ["N", 0.8333, 0.6667, 0.1876], ["N", 0.8333, 0.1667, 0.1876], ["Ga", 0.0, 0.5, 0.2311], ["Ga", 0.1667, 0.8333, 0.2311], ["Ga", 0.0, 0.0, 0.2311], ["Ga", 0.1667, 0.3333, 0.2311], ["Ga", 0.3333, 0.6667, 0.2311], ["Ga", 0.3333, 0.1667, 0.2311], ["Ga", 0.5, 0.5, 0.2311], ["Ga", 0.6667, 0.8333, 0.2311], ["Ga", 0.5, 0.0, 0.2311], ["Ga", 0.6667, 0.3333, 0.2311], ["Ga", 0.8333, 0.6667, 0.2311], ["Ga", 0.8333, 0.1667, 0.2311], ["N", 0.1667, 0.6667, 0.2454], ["N", 0.3333, 1.0, 0.2454], ["N", 0.1667, 0.1667, 0.2454], ["N", 0.3333, 0.5, 0.2454], ["N", 0.5, 0.8333, 0.2454], ["N", 0.5, 0.3333, 0.2454], ["N", 0.6667, 0.6667, 0.2454], ["N", 0.8333, 1.0, 0.2454], ["N", 0.6667, 0.1667, 0.2454], ["N", 0.8333, 0.5, 0.2454], ["N", 0.0, 0.8333, 0.2454], ["N", 1.0, 0.3333, 0.2454], ["H", 0.3333, 1.0, 0.2681], ["H", 0.1667, 0.1667, 0.2681], ["H", 0.3333, 0.5, 0.2681], ["H", 0.5, 0.8333, 0.2681], ["H", 0.6667, 0.6667, 0.2681], ["H", 0.6667, 0.1667, 0.2681], ["H", 0.8333, 0.5, 0.2681], ["H", 0.0, 0.8333, 0.2681], ["H", 1.0, 0.3333, 0.2681], ["N", 0.2324, 0.9493, 0.8427], ["O", 0.2027, 0.589, 0.9026], ["Hf", 0.8059, 0.8307, 0.7447], ["O", 0.6986, 0.333, 0.9628], ["O", 0.0344, 0.5483, 0.7716], ["Hf", 0.1697, 0.9914, 0.9299], ["O", 0.1226, 0.3065, 0.9592], ["Hf", 0.5096, 0.6476, 0.8144], ["O", 0.4487, 0.9082, 0.8488], ["N", 0.6549, 0.6835, 0.7146], ["O", 0.0422, 0.3855, 0.7193], ["O", 0.5212, 0.2791, 0.7977], ["O", 0.5183, 0.0427, 0.6648], ["O", 0.6412, 0.3441, 0.6666], ["Hf", 0.5058, 0.1697, 0.6921], ["O", 0.607, 0.0733, 0.8983], ["O", 0.8479, 0.1593, 0.6641], ["O", 0.524, 0.367, 0.7192], ["N", 0.8923, 0.1533, 0.7639], ["O", 0.0502, 0.8157, 0.7209], ["Hf", 0.785, 0.0191, 0.8071], ["O", 0.1894, 0.8485, 0.9572], ["Nb", 0.0554, 0.8038, 0.8709], ["O", 0.4666, 0.6718, 0.8596], ["N", 0.7938, 0.9531, 0.9035], ["O", 0.2318, 0.1841, 0.7263], ["Hf", 0.2854, 0.7495, 0.9284], ["N", 0.3484, 0.5301, 0.7129], ["Hf", 0.273, 0.5131, 0.8707], ["Hf", 0.3696, 0.3925, 0.7383], ["N", 0.6639, 0.8106, 0.9569], ["Nb", 0.8133, 0.8148, 0.9259], ["O", 0.1854, 0.6125, 0.8397], ["O", 0.8049, 0.6521, 0.7604], ["O", 0.6761, 0.8516, 0.6641], ["Hf", 0.6559, 0.0272, 0.7469], ["O", 0.2482, 0.8392, 0.77], ["Nb", 0.0066, 0.6652, 0.6903], ["O", 0.4078, 0.7403, 0.7982], ["O", 0.3287, 0.1357, 0.9015], ["O", 0.9947, 0.993, 0.9572], ["Hf", 0.4928, 0.6361, 0.9329], ["Hf", 0.9556, 0.1044, 0.8699], ["O", 0.8745, 0.4504, 0.9073], ["O", 0.8174, 0.3514, 0.8474], ["O", 0.9233, 0.2326, 0.9035], ["Nb", 0.1796, 0.4978, 0.6907], ["O", 0.0366, 0.5338, 0.6644], ["Hf", 0.6356, 0.9756, 0.9353], ["Hf", 0.6701, 0.5212, 0.6914], ["O", 0.4817, 0.5101, 0.7726], ["N", 0.4802, 0.801, 0.9117], ["Hf", 0.166, 0.3047, 0.8141], ["Nb", 0.8318, 0.4913, 0.9432], ["Hf", 0.9734, 0.5221, 0.8236], ["Nb", 0.5097, 0.7048, 0.6981], ["O", 0.3394, 0.6487, 0.9601], ["Nb", 0.3076, 0.8336, 0.7296], ["O", 0.8226, 0.6524, 0.9586], ["Hf", 0.1502, 0.0093, 0.6938], ["Hf", 0.0155, 0.7216, 0.7662], ["Hf", 0.6513, 0.4895, 0.7835], ["O", 0.6091, 0.3526, 0.9096], ["Nb", 0.9871, 0.1716, 0.9353], ["N", 0.4794, 0.8352, 0.7265], ["O", 0.2031, 0.1528, 0.7958], ["O", 0.1337, 0.842, 0.6656], ["O", 0.9723, 0.0003, 0.7183], ["O", 0.3747, 0.4548, 0.9045], ["O", 0.5348, 0.545, 0.665], ["N", 0.1736, 0.6693, 0.7109], ["O", 0.5578, 0.2106, 0.8549], ["O", 0.125, 0.3024, 0.8606], ["Hf", 0.2809, 0.7937, 0.8166], ["N", 0.9851, 0.9147, 0.7736], ["O", 0.165, 0.3664, 0.6633], ["O", 0.3533, 0.668, 0.6659], ["O", 0.6162, 0.1546, 0.7265], ["O", 0.323, 0.1516, 0.668], ["O", 0.9842, 0.0964, 0.8228], ["O", 0.9526, 0.6206, 0.8633], ["O", 0.3388, 0.4637, 0.8284], ["O", 0.6722, 0.8408, 0.8306], ["O", 0.7466, 0.966, 0.718], ["O", 0.7727, 0.0796, 0.8514], ["O", 0.8181, 0.1239, 0.96], ["O", 0.6517, 0.0904, 0.7935], ["Hf", 0.4299, 0.3212, 0.924], ["Hf", 0.0797, 0.9611, 0.8148], ["N", 0.047, 0.7421, 0.8114], ["O", 0.2403, 0.8741, 0.8997], ["O", 0.8528, 0.5421, 0.7122], ["O", 0.6935, 0.8706, 0.7734], ["O", 0.4905, 0.9734, 0.9604], ["Hf", 0.0751, 0.1189, 0.7561], ["Hf", 0.392, 0.0349, 0.8711], ["Hf", 0.5974, 0.8822, 0.8691], ["O", 0.6589, 0.5905, 0.8177], ["O", 0.3148, 0.1665, 0.9573], ["O", 0.6636, 0.6596, 0.9096], ["O", 0.9788, 0.9198, 0.8558], ["N", 0.1783, 0.3452, 0.7661], ["N", 0.0022, 0.0038, 0.6638], ["Hf", 0.7232, 0.2799, 0.8859], ["O", 0.9949, 0.5232, 0.9617], ["N", 0.7904, 0.417, 0.7954], ["O", 0.086, 0.1195, 0.908], ["O", 0.0224, 0.3665, 0.8087], ["Nb", 0.8469, 0.0079, 0.6807], ["Nb", 0.658, 0.2535, 0.814], ["Nb", 0.0149, 0.3601, 0.7626], ["O", 0.8453, 0.6531, 0.6639], ["N", 0.9871, 0.8252, 0.9098], ["O", 0.3275, 0.9998, 0.7123], ["O", 0.4855, 0.4716, 0.9587]]}, "definitions": "The barrier for holes is the channel's valence edge less the insulator's, and that for electrons is the insulator's conduction edge less the channel's. By our own rule, the glass's valence edge passes over one filled level for every 20 anions, which in oxides usually puts it 0.2 to 0.7 eV under the highest, and with nitrogen can put it further. Its conduction edge passes over up to as many empty levels that are spread over fewer than ten atoms.", "run_times": ["r²SCAN and HSE06 on the channel's crystal (4 atoms): 11 s on 16 vCPUs (Intel Xeon).", "melt, quench and vibrations of the glass with PET-MAD, 6 runs (100 atoms): 852 to 2,712 s each on 4 vCPUs (AMD EPYC, Intel Xeon).", "r²SCAN relaxation of the glass in the DFT code, 6 runs (100 atoms): 165 to 1,984 s each on 16 vCPUs (AMD EPYC, Intel Xeon).", "levels of the glass in the DFT code, once with HSE06 and twice with dielectric-dependent PBE0, 6 runs (100 atoms): 348 to 822 s each on 16 vCPUs (AMD EPYC, Intel Xeon).", "melt and quench of the insulator on the channel with PET-MAD, 10 runs (283 atoms): 808 to 1,957 s each on 16 vCPUs (AMD EPYC, Intel Xeon).", "r²SCAN relaxation of the stack in the DFT code, 10 runs (373 atoms): 467 to 1,221 s each on 16 vCPUs (Intel Xeon)."]}